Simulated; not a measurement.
{"film": "amorphous InGaZnO₄", "defect": "one H in an oxygen vacancy", "method": "Plane-wave PAW DFT in VASP 6.6.1, with the potentials In_d, Ga_d_GW, Zn, O and H, at 450 eV, in a periodic amorphous cell of about 72 metal atoms, made self-consistent at the one k-point (¼, ¼, ¼). Each run begins with a rough one in PBEsol, which in a charged cell gives a BRMIX warning, as it starts from neutral atoms. Every run is a single point at a structure that r²SCAN relaxed in our DFT code, in a cell that a learned potential had quenched. A defect's structure is a minimum from a search about one site. It needn't be the lowest there, nor its charge the stable one. The cell has one defect for about 100 O, and a uniform background cancels any charge. Its O are matched to the perfect film's by the least movement, which also names any vacant site, and a distance from the defect is from the nearest of that site and its H. r²SCAN and LAK are meta-GGAs, and HSE06 is a screened hybrid. A shift is a core electron's binding energy, as XPS sees it, less its element's mean in the perfect cell. An initial-state shift has no hole, and is that of the depth of r²SCAN's 1s level, for the metals too. A shift with the hole comes from the cost in total energy of taking an electron from one atom's O 1s, In 3d, Ga 2p or Zn 2p shell and out of the cell, while the valence electrons relax, without spin, and the atoms and the other core electrons are held. That cost less the 1s level's depth is set against its mean over eight O, or two atoms of that metal, drawn at random from the perfect cell, and the difference is added to the initial-state shift. A defect's cell is aligned with the perfect one on the levels of the half of the atoms that lie furthest from the defect. The atoms described are any hydroxyl's O, the nearest metal to any H on metal and, where electrons are trapped, the nearby metal or pair of metals whose spheres gain most s electrons in r²SCAN. Beside an H, those must also match the metals that hold the electrons in our DFT code. If that leaves no O or no metal, the most changed one is added, which is that within 4 Å whose 1s level the defect moves most, up or down. In, Ga and Zn count as bonded to O within 2.65, 2.35 and 2.5 Å, and to H within 2.45, 2.2 and 2.25, and H to O within 1.3.", "film's_making": "The film is modelled by 8 cubic, periodic and stoichiometric cells of 168 atoms, with no surface and no hydrogen of their own. A learned potential cooled each from a melt, at 10 K/ps from 1,900 to 700 K, at no pressure. r²SCAN relaxed the cells to zero pressure, though a cube keeps a shear stress of about 1 GPa, and aged them: it put a vacancy (neutral, and +2) or a proton at each O, or a hydride beside each metal atom, relaxed, undid that and relaxed again, and kept any form that was over 0.04 eV lower with no O–O or metal–metal bond. A wider search can still find lower ones. A sputtered or ALD film isn't made so, and its structure may differ.", "known_errors": "An initial-state shift can have the wrong sign beside a defect: in our first 450 or so defects, r²SCAN's hole added 0.4 to 1.0 eV at a hydroxyl, and took 0.3 to 1.0 eV from a metal with trapped electrons, 0.2 ± 0.1 from a hydride's metal and 0.1 ± 0.2 from an O beside a vacancy. Beside a charged defect that was alone, with no free carriers, the shifts would be roughly 0.2 eV higher for each positive charge and lower for each negative one, which can be 100% of them, and that isn't added. The few drawn atoms leave the zero of the shifts with a hole unsure by about 0.04 eV, or 8% of a shift of 0.5 eV. In five defects' cells, a cutoff of 600 eV or four k-points moved r²SCAN's shifts by at most 0.01 eV, or 2% of their mean size. Between gases, such shifts were within about 5% of those of PySCF with all electrons, though each metal had only two or three gases. No larger cell was tried, and no second code has repeated a film.", "lab_check": "Against hydroxyls' measured O 1s shifts in eight crystalline hydroxides and oxyhydroxides, r²SCAN's were 14% (0.16 eV) off on average, mostly too small, which passes our bar of 25%. LAK's and HSE06's were 12% off. In amorphous InGaZnO₄, ZnGa₂O₄ and ZnAl₂O₄, seven separations of O 1s from a metal's line, less the same in that metal's own oxide, were 92% (0.23 eV) off in r²SCAN, which misses that bar, though the sources themselves scatter by 0.1 to 0.3 eV. The shifts of metal–metal bonds in GaSe and InSe had the right sign and were 33% too small, but are too few for a test. No shift at a vacancy or a hydride was checked.", "series": "XPS shifts: single H atoms in oxygen vacancies in amorphous InGaZnO₄", "cell": {"name": "cell 3, site 151", "atoms_with_no_defect": "In24 Ga24 Zn24 O96", "side_Å": 12.92, "film's_density_g/cm³": 5.84}, "charge": "+1", "hydrogen_is": "H on metal", "metals_about_the_vacant_site_in_the_perfect_film": "In3Zn", "atoms_within_4_Å_of_the_defect_or_described_below,_by_their_numbers_in_this_cell,_xyz_in_Å": "the vacant site: 0.24 -0.31 -0.10; H 167: 0.00 0.00 0.00; Zn 48: -1.05 -0.45 1.32; In 9: -0.73 0.62 -1.57; In 8: 2.08 0.09 1.44; In 1: 1.49 -2.01 -1.31; O 162: 0.15 -1.01 -2.58; O 136: 2.20 -1.95 0.73; O 86: 0.41 -0.79 2.58; O 116: 2.77 0.68 -0.51; O 96: -1.55 1.43 1.80; O 80: -1.95 -1.96 0.56; O 148: 0.75 1.84 -2.28; O 112: 1.49 2.13 1.84; O 124: -1.84 2.46 -1.13; Ga 38: -0.20 2.75 2.05; O 101: 0.17 -3.62 -1.16; Ga 45: -1.08 -3.56 0.23; Ga 27: 2.36 2.18 -1.49; O 131: -2.68 0.46 -2.45; In 20: 1.30 -2.81 2.74", "atoms": [{"line": "O 1s of atom 136", "is": "the most changed O within 4 Å", "neighbours_(and_how_many_O_each_metal_has)": "In at 2.16 Å (4 O), Zn at 2.16 Å (5 O), In at 2.17 Å (5 O), In at 2.37 Å (6 O)", "from_the_defect_Å": 2.69, "in_the_perfect_film": "Zn at 2.02 Å (5 O), In at 2.17 Å (6 O), In at 2.27 Å (5 O), In at 2.30 Å (6 O)", "moved_from_there_Å": 0.13, "initial-state_shift_in_r²SCAN_eV": 0.59, "of_which_the_change_from_the_perfect_film_eV": 0.47, "shift_with_the_hole_eV": {"r²SCAN": 0.17, "LAK": 0.18, "HSE06": 0.21}}, {"line": "Zn 2p of atom 48", "is": "the nearest metal to an H on metal", "neighbours": "O at 1.92, 1.96 and 2.01 Å; H at 1.74 Å; nearest metal In at 3.09 Å", "from_the_defect_Å": 1.74, "in_the_perfect_film": "O at 1.92, 1.97, 1.97 and 2.07 Å; nearest metal In at 3.05 Å", "moved_from_there_Å": 0.11, "initial-state_shift_in_r²SCAN_eV": 1.36, "of_which_the_change_from_the_perfect_film_eV": 0.9, "shift_with_the_hole_eV": {"r²SCAN": 1.11, "LAK": 1.12, "HSE06": 1.17}}], "other_atoms_within_4_Å": {"columns": "the atom (and its neighbours), its distance from the defect in Å, its initial-state shift in r²SCAN, and the change in that from the perfect film, in eV", "rows": ["In 9 (4 O and 1 H, was 5 O) 1.83 0.60 0.47", "In 8 (5 O, was 6 O) 2.43 0.35 0.49", "In 1 (4 O, was 5 O) 2.44 0.88 0.45", "O 162 (In2Ga) 2.58 0.04 0.41", "O 86 (In2Zn2) 2.72 0.76 0.46", "O 116 (InGaZn) 2.75 0.23 0.30", "O 96 (GaZn3) 2.77 1.10 0.10", "O 80 (GaZn2) 2.82 0.70 0.33", "O 148 (In2Ga) 3.02 -0.30 0.09", "O 112 (InGa2) 3.19 0.20 0.02", "O 124 (InGa2) 3.27 0.03 -0.01", "Ga 38 (4 O) 3.44 0.40 0.02", "O 101 (In2Ga) 3.48 0.07 0.17", "Ga 45 (4 O) 3.52 0.18 0.24", "Ga 27 (4 O) 3.54 -0.33 0.08", "O 131 (In2Ga2) 3.67 0.62 0.02", "In 20 (6 O) 3.93 0.39 0.34"]}, "initial-state_shifts_in_r²SCAN_of_the_cell's_95_O": {"mean_change_from_the_perfect_film_of_the_11_within_4_Å_eV": 0.22, "greatest_eV": {"here": 1.1, "at_the_same_sites_in_the_perfect_film": 1.0}, "number_over_+0.8_eV": {"here": 4, "at_the_same_sites_in_the_perfect_film": 2}}, "rough_addition_to_the_shifts_beside_the_defect_if_it_were_alone,_with_no_background_or_free_carriers,_as_a_point_charge_in_the_film's_calculated_static_permittivity_eV": 0.2, "mean_seconds_for_one_hole_on_16_vCPUs,_with_the_last_two_starting_from_r²SCAN's_orbitals": {"the start in PBEsol": 296, "r²SCAN": 438, "LAK": 455, "HSE06": 2474}, "run_times": ["r²SCAN ground state, with core levels and field gradients, in VASP, 2 runs (168 atoms): 440 to 945 s each on 16 vCPUs (AMD EPYC).", "single points with a core hole in r²SCAN, then LAK, then HSE06, in VASP, 2 runs (168 atoms): 3,538 to 3,791 s each on 16 vCPUs (AMD EPYC).", "LAK ground state, with core levels and field gradients, in VASP (168 atoms): 992 s on 16 vCPUs (AMD EPYC).", "HSE06 ground state, with core levels and field gradients, in VASP (168 atoms): 3,163 s on 16 vCPUs (AMD EPYC)."]}